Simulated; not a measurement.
{"material": "amorphous Hf₂Si₂O₅N₂", "defect": "N vacancy", "method": "These results are calculated by density functional theory, in the hybrid HSE06 unless a key names another functional. The film is modelled by 6 periodic cells, with no surface, which were chosen from 12 for a low energy, a wide gap and few dangling bonds. First the learned potential PET-MAD-S 1.6 quenched them from the melt at about 70 K/ps, with springs to keep hot anions from pairing. r²SCAN then aged each by keeping whichever of over 100 local disturbances lowered it, and r²SCAN+rVV10 relaxed it to zero stress. Plain r²SCAN then relaxed its atoms once more. Each site is a random N atom of a cell. The film only relaxes about the defect, and isn't melted or annealed with it. The search can move the defect by a bond or more, and to another place at each charge. Our plane-wave PAW DFT code relaxed each charge at fixed volume and spin, first in r²SCAN (500 eV) from distorted starts and from the neighbouring charges' structures, and then in HSE06 (450 eV) from the best of those, at Γ. Spin–orbit coupling and zero-point motion are left out. Charged cells have Kumagai and Oba's correction, and vertical levels that of Gake et al., both in our own code, with the film's dielectric constants from perturbation theory in r²SCAN, at Γ in one to three of its cells. A carrier that is trapped away from the defect gets a point charge of its own, even in a neutral cell. Where such a neutral has one pair and no spin, the defect's point charge is shifted by the dipole of the ions' moves. With a distant carrier the correction is rough, and can be off by more than the error stated below.", "known_error": "In our tests, mostly on vacancies, H and main-group guests in oxides and nitrides, a site's thermodynamic level in HSE06 moved by 0.05 eV in VASP at the same structures (root mean square), by 0.2 in a cell four times as large, and by 0.2 with 60% more starts, which moved a mean of six sites by 0.1. Most hardly moved, and a few by 1 eV or more. Those starts moved HSE06's vertical levels by 0.4 eV, and formation energies in both HSE06 and r²SCAN by 0.2, apart from two sites in Si₃N₄. Where we compared them, HSE06's gaps of such cells lay from about 1.5 eV under measured ones (SiO₂ and AlN) to about 1 over (Nb₂O₅), so whether a level near an edge is in a real film's gap isn't settled.", "check_against_measurements": "We found no measured level of an identified defect in an amorphous nitride. In HSE06, eleven vertical levels in amorphous oxides were 0.9 eV from measured absorption, photoemission and detrapping energies (root mean square), which misses our bar of 0.6, though an absorption also has the attraction that these leave out. The error in a change was 1.2 eV, against 2.1 for predicting none. HSE06's thermodynamic levels in two silicate glasses failed against redox potentials in melts: under 80% of pairs were in order, and changes were worse than predicting none. A melt compensates each charge and these cells don't, and the errors follow the defect's charge, by about 1 eV for each unit.", "definitions": "A level is the Fermi level at which two relaxed charges are equal in energy, whatever barrier lies between them. A vertical level keeps the atoms of its first charge, and has no attraction between electron and hole. Each method's edges are its own highest filled and lowest empty levels of the same cell with nothing added. They can be tail states, and they and the film's own traps can lie on the miscoordinated atoms that a fast quench leaves. U is the level at which a charge gains an electron less that at which it loses one. It is given only at sites where every carrier is on or beside the defect, so its mean needn't be the difference of the mean levels. A carrier counts as spread if under about half of it lies in a sphere of 15 atoms' volume. So small a cell can't hold a shallow, hydrogen-like state. A state with no unpaired electron is spin-restricted. Some vertical levels' final states were also tried with two unpaired electrons, of parallel or opposed spins, and the lowest that is on or beside the defect counts. Each method has its own state of each charge, which is the lowest that it found before any correction, except that one with a spread carrier has to be 0.7 eV lower to count, and one with a carrier trapped elsewhere 0.5 eV. Charges that weren't tried can be lower, as the film itself can trap further carriers. A bond is any contact within 0.45 Å of the covalent radii's sum that no third atom bridges at over 80°. But two cations, or two anions, that have two N or O neighbours in common count as bonded only if they share a filled orbital near the gap. Formation energies have the Fermi level at the method's own valence edge, and exchange atoms with N₂ molecules. They leave out what the glass itself gained, where undoing the defect shows a gain. That as first relaxed is of the vacancy where it was made, with no search.", "charges_tried": ["+3", "+2", "+1", "0", "−1"], "sites": 6, "levels": [{"charges": "+3/+2", "above_valence_edge_in_hse06_ev": null, "below_conduction_edge_in_hse06_ev": null, "above_valence_edge_by_site_in_hse06_ev": [2.51, null, 2.44, 2.46, 1.83, 2.56], "above_valence_edge_in_r2scan_ev": null, "notes_on_hse06": ["At 1 of the 6 sites there is no value, as our model of point charges can't reliably place the carriers of charge +3."]}, {"charges": "+2/+1", "above_valence_edge_in_hse06_ev": {"mean": 1.98, "standard_deviation": 0.5, "sites": 6}, "below_conduction_edge_in_hse06_ev": {"mean": 2.4, "standard_deviation": 0.5, "sites": 6}, "above_valence_edge_by_site_in_hse06_ev": [2.09, 1.34, 2.2, 2.78, 1.87, 1.62], "above_valence_edge_in_r2scan_ev": {"mean": 1.39, "standard_deviation": 0.47, "sites": 6}}, {"charges": "+1/0", "above_valence_edge_in_hse06_ev": null, "below_conduction_edge_in_hse06_ev": null, "above_valence_edge_by_site_in_hse06_ev": [3.09, null, 3.59, 3.37, 3.86, null], "above_valence_edge_in_r2scan_ev": null, "notes_on_hse06": ["At 2 of the 6 sites there is no value, as our model of point charges can't reliably place the carriers of charge 0."]}, {"charges": "0/−1", "above_valence_edge_in_hse06_ev": null, "below_conduction_edge_in_hse06_ev": null, "above_valence_edge_by_site_in_hse06_ev": [3.63, null, 3.32, 3.38, 3.63, null], "above_valence_edge_in_r2scan_ev": null, "notes_on_hse06": ["At 1 of the 6 sites there is no value, as our model of point charges can't reliably place the carriers of charge 0 and −1.", "At 1 of the 6 sites there is no value, as our model of point charges can't reliably place the carriers of charge 0."]}, {"charges": "+3/+1", "above_valence_edge_in_hse06_ev": null, "below_conduction_edge_in_hse06_ev": null, "above_valence_edge_by_site_in_hse06_ev": [2.3, null, 2.32, 2.62, 1.85, 2.09], "above_valence_edge_in_r2scan_ev": null, "notes_on_hse06": ["At 1 of the 6 sites there is no value, as our model of point charges can't reliably place the carriers of charge +3."]}, {"charges": "+1/−1", "above_valence_edge_in_hse06_ev": null, "below_conduction_edge_in_hse06_ev": null, "above_valence_edge_by_site_in_hse06_ev": [3.36, null, 3.46, 3.37, 3.74, 3.96], "above_valence_edge_in_r2scan_ev": null, "notes_on_hse06": ["At 1 of the 6 sites there is no value, as our model of point charges can't reliably place the carriers of charge −1."]}], "vertical_levels": [{"from_charge": "+3", "to_charge": "+2", "above_valence_edge_in_hse06_ev": {"mean": 3.59, "standard_deviation": 0.15, "sites": 4}, "below_conduction_edge_in_hse06_ev": {"mean": 0.87, "standard_deviation": 0.28, "sites": 4}, "above_valence_edge_by_site_in_hse06_ev": [3.57, null, 3.81, 3.46, 3.53, null], "notes_on_hse06": ["At 2 of the 6 sites there is no value, as a carrier lay away from the defect, the orbital nearest the gap wasn't the defect's, the changed state wasn't found on it, a calculation failed, or a relaxed state is in doubt. Any mean leaves such sites out."]}, {"from_charge": "+2", "to_charge": "+3", "above_valence_edge_in_hse06_ev": {"mean": 0.52, "standard_deviation": 0.48, "sites": 6}, "below_conduction_edge_in_hse06_ev": {"mean": 3.87, "standard_deviation": 0.45, "sites": 6}, "above_valence_edge_by_site_in_hse06_ev": [1.19, 0.4, 0.43, 0.99, 0.17, -0.05], "notes_on_hse06": ["At 1 of the 6 sites it lies within the valence band."]}, {"from_charge": "+2", "to_charge": "+1", "above_valence_edge_in_hse06_ev": {"mean": 3.48, "standard_deviation": 0.28, "sites": 6}, "below_conduction_edge_in_hse06_ev": {"mean": 0.91, "standard_deviation": 0.34, "sites": 6}, "above_valence_edge_by_site_in_hse06_ev": [3.82, 3.74, 3.19, 3.59, 3.21, 3.31]}, {"from_charge": "+1", "to_charge": "+2", "above_valence_edge_in_hse06_ev": {"mean": 0.87, "standard_deviation": 0.75, "sites": 4}, "below_conduction_edge_in_hse06_ev": {"mean": 3.51, "standard_deviation": 0.8, "sites": 4}, "above_valence_edge_by_site_in_hse06_ev": [null, null, 1.11, 1.79, 0.5, 0.07], "notes_on_hse06": ["At 2 of the 6 sites there is no value, as a carrier lay away from the defect, the orbital nearest the gap wasn't the defect's, the changed state wasn't found on it, or a calculation failed. Any mean leaves such sites out."]}, {"from_charge": "+1", "to_charge": "0", "above_valence_edge_in_hse06_ev": {"mean": 4.45, "standard_deviation": 0.12, "sites": 2}, "below_conduction_edge_in_hse06_ev": {"mean": 0.01, "standard_deviation": 0.1, "sites": 2}, "above_valence_edge_by_site_in_hse06_ev": [null, null, 4.36, null, 4.53, null], "notes_on_hse06": ["At 4 of the 6 sites there is no value, as a carrier lay away from the defect, the orbital nearest the gap wasn't the defect's, the changed state wasn't found on it, a calculation failed, or a relaxed state is in doubt. Any mean leaves such sites out.", "At 1 of the 6 sites it lies within the conduction band."]}, {"from_charge": "0", "to_charge": "+1", "above_valence_edge_in_hse06_ev": null, "below_conduction_edge_in_hse06_ev": null, "above_valence_edge_by_site_in_hse06_ev": [1.88, null, 2.77, 1.68, 2.97, null], "notes_on_hse06": ["At 2 of the 6 sites there is no value, as a carrier lay away from the defect, the orbital nearest the gap wasn't the defect's, the changed state wasn't found on it, a calculation failed, or a relaxed state is in doubt. Any mean leaves such sites out."]}, {"from_charge": "0", "to_charge": "−1", "above_valence_edge_in_hse06_ev": {"mean": 4.13, "standard_deviation": 0.06, "sites": 2}, "below_conduction_edge_in_hse06_ev": {"mean": 0.34, "standard_deviation": 0.16, "sites": 2}, "above_valence_edge_by_site_in_hse06_ev": [4.18, null, null, 4.09, null, null], "notes_on_hse06": ["At 4 of the 6 sites there is no value, as a carrier lay away from the defect, the orbital nearest the gap wasn't the defect's, the changed state wasn't found on it, a calculation failed, or a relaxed state is in doubt. Any mean leaves such sites out."]}, {"from_charge": "−1", "to_charge": "0", "above_valence_edge_in_hse06_ev": null, "below_conduction_edge_in_hse06_ev": null, "above_valence_edge_by_site_in_hse06_ev": [null, null, 2.25, 2.55, 1.35, 3.25], "notes_on_hse06": ["At 2 of the 6 sites there is no value, as a carrier lay away from the defect, the orbital nearest the gap wasn't the defect's, the changed state wasn't found on it, a calculation failed, or a relaxed state is in doubt. Any mean leaves such sites out."]}], "u_by_charge_in_hse06_ev": {"+2": null, "+1": null, "0": null}, "neutral_formation_energy_as_first_relaxed_in_hse06_ev": {"mean": 4.39, "standard_deviation": 0.46, "sites": 6}, "neutral_formation_energy_as_first_relaxed_in_r2scan_ev": {"mean": 4.53, "standard_deviation": 0.43, "sites": 6}, "states_in_hse06": [{"charge": "+3", "sites_where_it_is_the_lowest_of_the_charges_tried_somewhere_in_the_gap": 4, "sites_where_the_lowest_charge_is_unknown_as_one_has_no_energy": 2, "sites_by_unpaired_electrons": {"0": 6}, "formation_energy_in_hse06_ev": null, "formation_energy_in_r2scan_ev": null}, {"charge": "+2", "sites_by_where_its_carriers_lie": {"on or beside the defect": 6}, "sites_where_it_is_the_lowest_of_the_charges_tried_somewhere_in_the_gap": 2, "sites_where_the_lowest_charge_is_unknown_as_one_has_no_energy": 2, "sites_by_unpaired_electrons": {"1": 6}, "sites_by_element_with_most_spin": {"Hf": 3, "Si": 3}, "formation_energy_in_hse06_ev": null, "formation_energy_in_r2scan_ev": null}, {"charge": "+1", "sites_by_where_its_carriers_lie": {"on or beside the defect": 6}, "sites_where_it_is_the_lowest_of_the_charges_tried_somewhere_in_the_gap": 4, "sites_where_the_lowest_charge_is_unknown_as_one_has_no_energy": 2, "sites_by_unpaired_electrons": {"0": 6}, "formation_energy_in_hse06_ev": null, "formation_energy_in_r2scan_ev": null}, {"charge": "0", "sites_by_where_its_carriers_lie": {"on or beside the defect": 4, "bound, but perhaps away from the defect": 2}, "sites_where_it_is_the_lowest_of_the_charges_tried_somewhere_in_the_gap": 2, "sites_where_the_lowest_charge_is_unknown_as_one_has_no_energy": 2, "sites_by_unpaired_electrons": {"1": 6}, "sites_by_element_with_most_spin": {"Hf": 5, "Si": 1}, "formation_energy_in_hse06_ev": null, "formation_energy_in_r2scan_ev": null}, {"charge": "−1", "sites_by_where_its_carriers_lie": {"on or beside the defect": 5, "bound, but perhaps away from the defect": 1}, "sites_where_it_is_the_lowest_of_the_charges_tried_somewhere_in_the_gap": 4, "sites_where_the_lowest_charge_is_unknown_as_one_has_no_energy": 2, "sites_by_unpaired_electrons": {"0": 6}, "formation_energy_in_hse06_ev": null, "formation_energy_in_r2scan_ev": null}], "film": {"cells": 6, "atoms_in_a_cell": {"Hf": 20, "N": 20, "O": 50, "Si": 20}, "atoms_of_all_its_cells_by_number_of_bonds_in_r2scan": {"Hf": {"4": 2, "5": 24, "6": 61, "7": 29, "8": 3, "9": 1}, "N": {"3": 69, "4": 50, "5": 1}, "O": {"2": 114, "3": 172, "4": 14}, "Si": {"4": 116, "5": 4}}, "density_in_r2scan_rvv10_g_per_cm3": 6.23, "static_dielectric_constant_in_r2scan": 11.96, "electronic_dielectric_constant_in_r2scan": 3.82, "gap_in_hse06_ev": 4.39, "gap_in_r2scan_ev": 3.43, "cells_found_to_trap_one_hole_stably_with_nothing_added_in_hse06": "6 of 6", "level_of_that_hole_above_valence_edge_in_hse06_ev": {"mean": 0.72, "standard_deviation": 0.17, "sites": 6}, "cells_found_to_trap_one_electron_stably_with_nothing_added_in_hse06": "6 of 6", "level_of_that_electron_above_valence_edge_in_hse06_ev": {"mean": 3.81, "standard_deviation": 0.25, "sites": 6}}, "run_times": ["a batch of r²SCAN relaxations in our DFT code, 194 runs (109 to 110 atoms): 11 to 1,330 s each on 16 vCPUs (AMD EPYC, Intel Xeon).", "a batch of HSE06 relaxations in our DFT code, 44 runs (2 to 110 atoms): 13 to 1,047 s each on 16 vCPUs (AMD EPYC).", "a batch of HSE06 single points in our DFT code, 6 runs (109 atoms): 210 to 523 s each on 16 vCPUs (AMD EPYC).", "a further r²SCAN relaxation in our DFT code, 35 runs (109 atoms): 123 to 516 s each on 4 vCPUs (Intel Xeon).", "a further r²SCAN relaxation in our DFT code, 12 runs (109 atoms): 36 to 207 s each on 8 vCPUs (Intel Xeon).", "a further HSE06 relaxation in our DFT code, 21 runs (109 atoms): 76 to 506 s each on 8 vCPUs (Intel Xeon).", "a further HSE06 relaxation in our DFT code, 4 runs (109 atoms): 115 to 359 s each on 16 vCPUs (AMD EPYC, Intel Xeon).", "a further HSE06 single point in our DFT code, 18 runs (109 atoms): 58 to 468 s each on 8 vCPUs (Intel Xeon).", "a further r²SCAN relaxation in our DFT code, 6 runs: 42 to 111 s each on 16 vCPUs (AMD EPYC, Intel Xeon)."]}